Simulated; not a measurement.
{"formula": "CoFe2O4", "space_group": "Fd-3m", "property": "quasiparticle band gap", "method": {"name": "G₀W₀ from r²SCAN, without phonons or spin–orbit coupling", "program": "VASP 6.6.1", "known_error": "In our tests on 16 magnetic insulators of 3d metals, G₀W₀ from r²SCAN missed the measured gap, mostly an optical one, by 0.35 eV on average and by 1.1 at worst, and was usually too narrow, but in one more, which r²SCAN leaves nearly without a gap, it was 2.3 eV too narrow."}, "notes": ["The remaining notes are on the crystal's structure and ground state.", "In our tests on oxides, the gap in r²SCAN with a U missed measured ones by 0.5 eV on average, and was about as often too wide as too narrow.", "r²SCAN+U can choose the wrong magnetic order, or give one to a crystal that really has none."], "caution": "The crystal's structure or ground state is in some doubt; see the notes after the results.", "values": {"band_gap_eV": null}, "structure": {"origin_choice": 2, "cell": {"a": 8.453}, "sites": [["Co", "8a", 0.125, 0.125, 0.125], ["Fe", "16d", 0.5, 0.5, 0.5], ["O", "32e", 0.2598, 0.2598, 0.2598]], "relaxed_in": "r²SCAN+U (U = 2.3 eV on Co and 2.5 eV on Fe)", "starting_structure": "a calculated one from the Materials Project"}, "ground_state": {"method": "r²SCAN+U", "program": "our DFT code", "energy_above_hull_meV_per_atom": 11, "band_gap_eV": 0.94, "magnetic_order": "ferrimagnetic"}, "notes_on_the_results": {"notes": ["G₀W₀ gives no result, since VASP's run in r²SCAN ended with no gap, and so would screen the crystal as a metal.", "The remaining notes are on the crystal's structure and ground state.", "The crystal lies 11 meV per atom above another structure of this formula, one from the Materials Project in space group Imma."]}, "run_times": {"this_property": ["VASP, ground state for G₀W₀, unfinished (14 atoms, 4 k-points): 88 s on 16 vCPUs (AMD EPYC)."]}}